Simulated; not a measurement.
{"formula": "AgPb2US5", "space_group": "Cmc2_1", "property": "effective masses", "method": {"name": "r²SCAN+rVV10 without spin–orbit coupling or phonons, as the bare bands' conductivity masses, averaged over each edge's carriers at 300 K", "program": "The DFT code and BoltzTraP2 26.3.1"}, "notes": ["A carrier's mass is the harmonic mean over directions.", "The distance to the next band is the least at one k-point, among the states within 0.1 eV of the edge.", "The moments are held in their order, which a real crystal may have lost at 300 K. Another order, even of nearly the same energy, can halve or double a heavy mass.", "In reality an actinide's 5f bands are much changed by spin–orbit coupling and by correlation, which are left out, so the figures for any edge that is made of them are only a rough guide.", "The remaining notes are on the crystal's structure and ground state.", "A partly filled 5f shell has several states in r²SCAN, and a calculation can end in one that is up to 0.1 eV per atom above the lowest, with another gap and another ranking of the magnetic orders.", "The ground state's moments on uranium are the spins alone, without the orbital moments that spin–orbit coupling brings. The real moments on uranium, and their order, may be quite different, or they may vanish.", "r²SCAN puts the filled 5f levels of uranium too high and the empty ones too low, so the real gap may be much wider than r²SCAN's.", "With spin–orbit coupling a gap in r²SCAN+rVV10 is usually too narrow, so it needn't be nearer the real one than the gap without.", "r²SCAN+rVV10 can choose the wrong magnetic order, or give one to a crystal that really has none."], "caution": "Some of these results are doubtful; see the notes after them.", "values": {"electron_mass_mₑ": 11, "electron_masses_by_direction_mₑ": {"along c": 6.3, "along a": 12, "along b": 36}, "electron_density_of_states_mass_mₑ": 6.9, "effective_density_of_conduction_states_at_300_K_per_cm3": 4.5e+20, "distance_to_the_next_conduction_band_of_its_spin_eV": 0.0, "hole_mass_mₑ": 1.9, "hole_masses_by_direction_mₑ": {"along a": 1.3, "along c": 1.4, "along b": 13}, "hole_density_of_states_mass_mₑ": 3.1, "effective_density_of_valence_states_at_300_K_per_cm3": 1.3e+20, "distance_to_the_next_valence_band_of_its_spin_eV": 0.0}, "structure": {"cell": {"a": 4.033, "b": 17.227, "c": 12.741}, "sites": [["Ag", "4a", 0, 0.0665, 0], ["Pb", "4a", 0, 0.3916, 0.1498], ["Pb", "4a", 0, 0.407, 0.7929], ["U", "4a", 0, 0.2833, 0.4217], ["S", "4a", 0, 0.0004, 0.171], ["S", "4a", 0, 0.1325, 0.4448], ["S", "4a", 0, 0.2108, 0.0552], ["S", "4a", 0, 0.2319, 0.7854], ["S", "4a", 0, 0.4304, 0.3811]], "relaxed_in": "r²SCAN+rVV10", "starting_structure": "a calculated one from the Alexandria database"}, "ground_state": {"method": "r²SCAN+rVV10", "program": "dft", "energy_above_hull_meV_per_atom": 11, "magnetic_order": "antiferromagnetic"}, "notes_on_the_results": {"notes": ["The gap of these bands, 0.82 eV, is well under HSE06's, 1.55, so their edges may be other states than the real ones, or have other shapes.", "The magnetic cell is twice as large as the crystal's primitive cell. That folds the bands, so the next band can be the same one, brought from another wavevector.", "The remaining notes are on the crystal's structure and ground state.", "The ground state's band edges weren't searched for again with spin–orbit coupling, so its gap with that may be too wide."], "on_the_method": {"known_error": "We have no test on magnets or on bands as narrow as its electrons', whose masses depend strongly on the functional, and whose real carriers often hop as small polarons."}}, "run_times": {"this_property": ["r²SCAN+rVV10 single point with band energies, 10 runs (36 atoms, 72 k-points, spin-polarised): from 1.7 min (bands at 2 k-points) to 11 min (bands at 160 k-points) on 16 vCPUs, summing to 67 min.", "BoltzTraP2, band interpolation and Boltzmann transport (36 atoms, 28 bands, 493 irreducible k-points): 18 s on 4 vCPUs (AMD EPYC).", "Together these used 18 vCPU-hours."]}}